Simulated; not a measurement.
{"formula": "Ge4SeS3", "space_group": "P-1", "property": "point defect", "of": {"defect": "interstitial S"}, "method": {"name": "HSE06 supercell at one k-point, with the atoms relaxed from where r²SCAN+rVV10 left them after a search in PBEsol, and corrected for its size, with r²SCAN+rVV10's changes of energy in a larger supercell of 144 atoms", "program": "VASP 6.6.1, with our DFT code for the band gap and the permittivities, and pydefect 0.10.1 for the correction", "known_error": "This sort of defect wasn't checked systematically, but donors' levels deeper than 0.1 eV were 0.3 eV from measured ones on average, and anion vacancies' 0.5 eV; those tests had no larger supercell and no relaxation in the hybrid."}, "notes": ["Charges from +2 to −2 were calculated, in a supercell of 64 atoms whose images lie 11.5 Å apart. There, at one mean-value k-point, away from Γ, VASP relaxed 72 defect structures with PBEsol, and then, with r²SCAN+rVV10, the best at each charge that the defect held. A relaxation stops, often at its first step in the second functional, once it is predicted to gain under 4 meV more in the first or 8 meV in the second, and that gain is counted. One that runs out of steps may have up to 50 meV left. The size correction (after Kumagai and Oba) uses a static permittivity of 17 to 21 by axis.", "Each charge's spin was chosen in PBEsol, at a k-point that splits degenerate levels, so a higher one may be the true one. Only its likeliest places were calculated, so a lower one may have been missed. Only the nearest neighbours are listed, so longer bonds may be left out.", "The remaining notes are on the crystal's structure and ground state.", "The gap in r²SCAN+rVV10 is typically 20 to 30% too narrow, by our tests."], "caution": "Some of these results are doubtful; see the notes after them.", "values": {"host_band_gap_eV": 1.64, "stable_charges": null, "transition_levels": [{"charges": "+2/0", "above_valence_band_eV": null, "below_conduction_band_eV": null}, {"charges": "0/-2", "above_valence_band_eV": null, "below_conduction_band_eV": null}]}, "structure": {"cell": {"a": 5.772, "b": 5.772, "c": 11.264, "alpha": 101.97, "beta": 101.65, "gamma": 101.43}, "sites": [["Ge", "2i", 0.114, 0.2517, 0.117], ["Ge", "2i", 0.2436, 0.624, 0.6295], ["Ge", "2i", 0.2426, 0.8628, 0.3712], ["Ge", "2i", 0.3783, 0.2492, 0.8776], ["Se", "2i", 0.2989, 0.2984, 0.3498], ["S", "2i", 0.194, 0.2135, 0.6569], ["S", "2i", 0.2077, 0.6945, 0.1495], ["S", "2i", 0.2967, 0.8087, 0.8512]], "relaxed_in": "r²SCAN+rVV10", "starting_structure": "an ordered model of a disordered alloy, made by putting other elements into a structure from the Materials Project or the Crystallography Open Database and relaxing it with the learned potential PET-OMat"}, "ground_state": {"method": "r²SCAN+rVV10", "program": "our DFT code", "energy_above_hull_meV_per_atom": 27, "magnetic_order": "none"}, "notes_on_the_results": {"notes": ["VASP then relaxed the perfect cell and five of the defect's structures in HSE06, on the same lattice but without dispersion forces. The perfect cell's atoms moved by up to 0.02 Å, which gained 0.02 eV, and the defect's structures were given the same moves beforehand. The valence-band top is the perfect cell's highest level, moved by r²SCAN's step from its k-point to the true top. The gap of 1.64 eV is HSE06's by our DFT code on r²SCAN's structure, plus the 0.01 eV by which relaxing widened it at the cell's k-point.", "With r²SCAN+rVV10, VASP also relaxed the states that are stable or nearly so in a larger supercell, of 144 atoms whose images lie 15.3 Å apart, and corrected them likewise. That changed their energies by −0.09 eV at +2, −0.12 eV at +1, −0.06 eV at 0 and −0.18 eV at −2. HSE06 wasn't run in that cell, and its energies at those charges are given the same changes.", "As the Fermi level rises through the gap, the defect's charge seems to go from +2 to 0, then −2. (+2/0) isn't settled, and came out 0.21 eV above the valence-band top and 1.43 eV below the conduction-band bottom. It takes more than one electron at once, but there the charge +1 lies 0.00 eV higher, so near that a negative U isn't shown. (0/−2) isn't settled: at a charge of −1, the search for a trapped hole found only one that has at most a quarter of its orbital on any one atom, and whose depth this method can't give. Such a carrier can still be a small polaron that one atom shares with its neighbours. By r²SCAN or r²SCAN+rVV10, with the self-interaction taken out, most that we examined had over two thirds of their orbital on seven atoms. Whatever that state's energy, the charges 0 and −2 cross 1.05 eV above the valence-band top and 0.59 eV below the conduction-band bottom. The charge of 0 may not be stable at all, since the state at a charge of −1 may lie lower.", "Counting from the valence-band top, the study from r²SCAN+rVV10's energies, in HSE06's gap of 1.63 eV on r²SCAN's structure, has (+2/+1) at 0.08 eV; (+1/0) at 0.21 eV; (0/−2) unsettled at 0.99 eV.", "At a charge of −2, it has 3 Ge at 2.20 to 2.68 Å, and one Ge atom has moved 1.3 Å away from it. At a charge of 0, it has 1 S at 2.02 Å, and one S atom has moved 0.7 Å away from it. At a charge of +2, it has 1 Se at 2.20 Å and 1 Ge at 2.25 Å, and 2 Ge atoms have moved 0.8 Å off their sites.", "The defect's own relaxation in HSE06 gained 0.01 eV at +2, 0.05 eV at +1, 0.02 eV at 0 and 0.02 eV at −2.", "The following capture's numbers are only for information, and aren't settled, since one of its two states isn't counted as stable. At a charge of +2 the defect can capture an electron from the conduction-band bottom, which frees 1.43 eV. The atoms then rearrange, by 21.9 amu^½ Å in mass-weighted distance, and give 0.98 eV to phonons, so the emission peaks at 0.44 eV. Of that relaxation, 0.05 eV is the correction for the cell's size, mostly for the ions' polarisation beyond it. The motion and its forces are only those within the cell. An atom moves by 1.5 Å or more, so that distance is too long if a like site lies nearer. By the forces that set off that motion, the phonons' mean energy is 12 meV, and so the Huang–Rhys factor is 85. That makes the band 0.25 eV wide at half its height in the cold, and 0.54 eV at 300 K. The two states' parabolas cross 0.05 eV up, which is the classical barrier to capture without light. Any error in HSE06's gap passes into these energies. This capture is at the level (+2/+1), 0.21 eV above the valence-band top and 1.43 eV below the conduction-band bottom. That isn't among the levels above, since the state at a charge of +1 misses being stable by 0.00 eV where it comes nearest. In that state, with one unpaired electron and 77% of the atoms' spin on two S, one Ge and one Se, it has 2 Ge at 2.15 to 2.51 Å, and one Ge atom has moved 0.8 Å away from it.", "That near the valence-band top, and at so high a charge, (+2/0) may not lie in the gap at all, given the error of the correction for the cell's size.", "These further numbers aren't settled. A state at a charge of −1 isn't counted, since a carrier is held only weakly or loosely, and a distortion that wasn't calculated might trap it. If it is counted, then by HSE06's own states, at +2, +1, 0, −1 and −2, the metastable (−1/−2) lies 0.60 eV above the valence-band top, and the uncounted state at a charge of −1 misses being stable by 0.46 eV."]}, "run_times": {"this_property": ["Our DFT code, r²SCAN single point, 2 runs (16 atoms): 17 s (32 k-points) and 72 s (120 k-points) on 4 vCPUs (Intel Xeon).", "Our DFT code, r²SCAN single point with band energies (16 atoms, 32 k-points, bands at 139 k-points): 3 s on one H100 GPU.", "Our DFT code, r²SCAN single point with band energies, 3 runs (16 atoms): from 23 s (32 k-points, bands at 15 k-points) to 30 s (64 k-points, bands at 4 k-points) on 4 vCPUs (Intel Xeon), summing to 81 s.", "Our DFT code, HSE06 single point with band energies (16 atoms, 60 k-points, bands at 6 k-points): 4.5 min on 32 vCPUs (AMD EPYC).", "Our DFT code, r²SCAN DFPT Γ-point phonons, permittivity and Born charges with their ground state (16 atoms, 84 k-points, further k-points of its own for the field's response): 2.9 min on 16 vCPUs (AMD EPYC).", "pydefect, finite-size charge corrections, 69 runs: 2 to 4 s each on 4 vCPUs, summing to 2.6 min.", "Its runs, timed or not, include those on the perfect crystal, and the semilocal search for the defect's structures."]}}